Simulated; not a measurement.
{"formula": "ScCoNi2C", "space_group": "P4/mmm", "property": "plasma frequency and Fermi velocity", "method": {"name": "r²SCAN", "program": "The DFT code and BoltzTraP2 26.3.1", "known_error": "In our tests on 28 metals, its plasma frequencies missed the measured ones by 13% in the median and were mostly too high, most of all in the magnets Fe and FeSn, at 1.7 and 2.6 times the measured."}, "notes": ["BoltzTraP2 interpolated the bands from 322 irreducible k-points. The sums over the Fermi surface are at 300 K, without spin–orbit coupling. The plasma frequency is Drude's, unscreened. All electrons are taken to have one mean free path λ, which isn't calculated. Correlations that make electrons heavier are left out.", "These are the figures of the magnetic order that is given, and can change much with that order.", "The remaining notes are on the crystal's structure and ground state.", "r²SCAN puts the magnetic metals Cr, Fe and Co too low in energy beside many of their compounds, so one that has been made can seem unstable, most of all where that element is among its competing phases.", "r²SCAN can give a metal moments that are too large, or that the real one lacks, and can choose the wrong order."], "structure": {"cell": {"a": 3.853, "c": 3.819}, "sites": [["Sc", "1a", 0, 0, 0], ["Co", "1c", 0.5, 0.5, 0], ["Ni", "2e", 0, 0.5, 0.5], ["C", "1d", 0.5, 0.5, 0.5]], "relaxed_in": "r²SCAN", "starting_structure": "a calculated one from the Alexandria database"}, "values": {"plasma_frequency_eV": 2.9, "rms_fermi_velocity_1e5_m_per_s": 3.14, "resistivity_times_mean_free_path_1e-16_ohm_m2": 20.4, "lowest_plasma_frequency_eV": 2.85, "highest_plasma_frequency_eV": 2.98, "resistivity_times_mean_free_path_along_best_axis_1e-16_ohm_m2": 17.8, "resistivity_times_mean_free_path_along_worst_axis_1e-16_ohm_m2": 22.1, "spin_polarisation_of_current_percent": 43}, "ground_state": {"method": "r²SCAN", "program": "dft", "energy_above_hull_meV_per_atom": 83, "magnetic_order": "ferromagnetic"}, "notes_on_the_results": {"notes": ["The plasma frequency is 2.85 eV in the ab plane and 2.98 along c, with a root mean square of 2.90.", "The resistivity times λ is 22.1 × 10⁻¹⁶ Ω m² in the ab plane and 17.8 along c, with a harmonic mean of 20.4.", "The mean plasma frequency is 2.45 eV for the majority spin and 1.55 eV for the minority spin, which add in squares. In these sums the two spins have 0.25 and 0.12 states per eV and atom, with root-mean-square velocities of 3.25 and 2.92 × 10⁵ m/s. With one relaxation time, the current's spin polarisation is 43%, in favour of the majority spin."]}, "run_times": {"this_property": ["r²SCAN single point with band energies (5 atoms, 1,458 k-points, bands at 135 k-points, spin-polarised): 26 s on 4 vCPUs (Intel Xeon).", "r²SCAN single point with band energies, 2 runs (5 atoms, 1,458 k-points, spin-polarised): 7 s (bands at 322 k-points) and 7 s (bands at 320 k-points) on 16 vCPUs (AMD EPYC).", "BoltzTraP2, band interpolation and Boltzmann transport, 2 runs (5 atoms, 10 bands): 7 s (135 irreducible k-points) and 8 s (322 irreducible k-points) on 4 vCPUs (Intel Xeon).", "Together these used 6.5 vCPU-minutes."]}}